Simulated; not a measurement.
{"material": "amorphous SiO₂/largely crystalline HfO₂ with an oxide layer of 75% Nd and 25% Sm", "family": "dipole layers between amorphous silica and largely crystalline hafnia", "design": {"dopant": "Sm", "codopant": "Nd", "share": 75}, "added_cations_1e14_per_cm2": {"Nd": 5.44, "Sm": 1.81}, "method": "Learned potentials made this structure. NEP89 quenched the two films, and PET-MAD relaxed them, and then, with every mass set to 25 u, melted the middle of the stack at 5000 K, held it at 3200 K for 4.5 ps, cooled it to 1400 K in 9 ps and then to 100 K, and relaxed it. r²SCAN in our DFT code at 500 eV (PAW, Γ point, dipole correction) then relaxed it for up to 12 steps, towards 0.12 eV/Å. Atoms tagged 0 stayed where the potentials put them, and those tagged 2 moved as one body. The undoped stacks' and crystalline oxides' values were calculated beforehand in our DFT code, with the same PAW files. A threshold shift is the vacuum step of a blank, which is the same stack with a layer of HfO₂, less this stack's. The learned potential is poor for open 4f shells, so it melted La in place of Nd, and only the DFT relaxation tells the two apart. There Nd is trivalent, with its 4f electrons held in the core, so their levels are left out of the gap. The learned potential is poor for open 4f shells, so it melted Y in place of Sm, and only the DFT relaxation tells the two apart. There Sm is trivalent, with its 4f electrons held in the core, so their levels are left out of the gap.", "check_against_measurements": "This method missed its check: for six elements, differences between mean shifts were 0.32 V off, where 0.25 was allowed and predicting no change gives 0.44. That supports a large change's direction, and not its size. The other quantities are unchecked. No measured shift was compared for Nd. No measured shift was compared for Sm.", "limits": "There is no silicon channel, gate metal or fixed charge, and the layer was put at the interface by hand. The potentials have no explicit long-range electrostatics. PET-MAD's energies favour large dipoles more than r²SCAN's do, so it probably exaggerates differences between layers. The slab's free faces can set its gap. The melt's height is fixed by an assumed volume for each oxide, which the added thickness mostly repeats.", "note": "This is one small glass. Its step scatters from glass to glass by 0.6 to 1.2 V, depending on the layer, so only the mean of many is a prediction. A state's shares are as our DFT code divides it among the atoms, and another division would give other shares.", "caution": "Some of these results are doubtful; see the notes after them.", "zero_of_the_shifts": "The blank only adds HfO₂ to HfO₂, which should shift nothing, yet its vacuum step lies 0.26 ± 0.05 V from that of the stack with no layer, for an unknown cause. So the zero of these shifts is unsure by about that much, and those from the blank were mostly more negative than the measured ones.", "threshold_shift_of_all_cells_V": {"mean": -0.48, "standard_error": 0.07, "cells": 128, "mean_from_the_stack_with_no_layer": -0.215}, "r2SCAN": {"vacuum_step_hafnia_less_silica_eV": -1.943, "slab_gap_eV": 3.444, "highest_filled_state_shares": {"Si": 0.04, "O": 0.95, "Hf": 0.0, "Sm": 0.0, "Nd": 0.02}, "lowest_empty_state_shares": {"Si": 0.0, "O": 0.45, "Hf": 0.55, "Sm": 0.0, "Nd": 0.0}, "threshold_shift_V": 0.403, "largest_force_left_eV_per_angstrom": 0.125, "dopants": {"Nd": {"effective_coordination_number": 5.39, "oxygen_bond_angstrom": 2.402, "share_of_its_oxygens_on_Si": 0.43, "share_of_its_oxygens_on_Hf": 0.63}, "Sm": {"effective_coordination_number": 5.23, "oxygen_bond_angstrom": 2.346, "share_of_its_oxygens_on_Si": 0.36, "share_of_its_oxygens_on_Hf": 0.55}}, "Si_O_Si_bridges": 41, "oxygens_on_one_Si": 14, "O_O_bonds": 0}, "structure_from_the_learned_potentials": {"cell_angstrom": [10.5, 10.5, 30.0], "elements": "Si O Si O O O O Si Si Si O Si Si O O O O O Si O O O Si Si O O Si O O Si Si O Si O O O O O Si O O Si O O O O O Si Si O O O O Si Si O O O O O O Si Si O O O O Si O Si O O O Hf Hf O Hf Hf O Hf Hf O O O O O O O O O Hf Hf Hf O O O O O O O Hf Hf Hf Hf O O O O Hf O O O Hf O O Hf O O O O O Hf O O O O O Hf O O O O Hf O Hf Hf Hf Hf O O O O O Hf O Sm Nd O O Nd Nd O Nd Nd O O Nd O O O O O Sm O", "tags": "11111001000011011001110101010110000100111000010100101100000111001011101122211121121121111122211112121112121211111212221211212212111211111211122111111111111111111111", "positions_angstrom": [[6.519, 6.666, 9.975], [0.141, 10.368, 12.216], [0.933, 1.252, 15.162], [1.677, 0.184, 14.231], [7.485, 0.17, 10.319], [4.228, 0.771, 6.23], [3.615, 0.023, 8.585], [0.747, 6.663, 10.192], [8.544, 1.323, 6.346], [1.654, 8.799, 6.851], [7.317, 7.693, 6.328], [6.32, 3.353, 6.382], [0.198, 3.855, 10.441], [6.867, 3.09, 10.498], [10.498, 6.438, 8.772], [7.145, 5.638, 11.051], [0.577, 5.304, 11.155], [3.289, 8.769, 6.681], [4.272, 9.977, 7.2], [7.042, 8.132, 10.39], [0.312, 2.478, 11.345], [8.99, 5.068, 18.839], [1.027, 1.058, 6.062], [5.648, 3.055, 9.398], [3.034, 5.487, 8.247], [4.651, 1.956, 9.945], [7.544, 6.204, 6.97], [0.137, 7.898, 11.088], [8.376, 9.32, 8.211], [3.821, 4.112, 12.729], [7.885, 4.175, 11.152], [3.107, 3.1, 7.356], [0.102, 6.146, 7.192], [7.594, 2.522, 5.798], [7.888, 10.376, 5.93], [9.15, 4.052, 10.071], [9.104, 5.886, 6.663], [1.35, 9.315, 8.392], [0.39, 0.899, 11.019], [9.97, 0.332, 9.838], [2.362, 6.866, 10.224], [2.081, 4.222, 7.892], [1.308, 1.248, 7.667], [0.946, 4.78, 6.884], [2.177, 1.953, 5.284], [5.25, 7.468, 13.878], [8.712, 1.345, 7.991], [7.24, 9.397, 11.315], [7.343, 9.203, 6.931], [6.665, 4.953, 6.39], [3.539, 5.044, 11.37], [1.139, 9.95, 5.803], [6.036, 9.832, 12.251], [3.813, 5.653, 9.758], [8.544, 0.18, 9.115], [5.803, 9.532, 7.322], [6.145, 2.661, 7.861], [0.892, 7.412, 6.542], [7.179, 6.339, 8.549], [8.426, 3.985, 12.645], [1.258, 3.687, 9.218], [10.106, 8.825, 12.362], [2.012, 0.276, 8.779], [4.918, 3.121, 5.546], [7.411, 5.734, 15.136], [10.025, 1.533, 5.702], [1.888, 0.671, 10.347], [2.963, 9.697, 14.203], [4.984, 4.514, 9.355], [3.613, 2.255, 6.056], [4.898, 6.88, 9.954], [8.465, 9.013, 12.369], [1.96, 9.615, 22.868], [8.966, 7.944, 23.998], [0.226, 5.507, 22.39], [9.024, 10.444, 18.246], [8.916, 2.595, 21.821], [8.494, 1.034, 16.068], [8.975, 4.517, 22.895], [3.697, 10.41, 19.705], [5.691, 7.886, 20.251], [7.216, 6.698, 24.126], [7.611, 8.667, 19.977], [0.125, 0.979, 21.535], [5.464, 1.551, 23.572], [0.144, 8.401, 19.874], [7.084, 6.218, 20.453], [5.629, 9.207, 16.482], [3.005, 5.028, 13.871], [7.227, 1.245, 21.626], [3.707, 0.216, 23.405], [7.208, 0.215, 23.416], [5.463, 7.952, 23.991], [2.456, 7.781, 17.98], [3.701, 3.567, 21.488], [8.317, 9.419, 15.832], [3.516, 8.553, 20.354], [3.718, 9.138, 24.708], [8.625, 7.687, 17.866], [8.966, 1.547, 23.588], [10.218, 10.334, 19.779], [1.88, 1.708, 17.73], [4.124, 7.841, 16.865], [3.726, 5.51, 22.388], [2.125, 2.269, 15.64], [1.965, 1.551, 23.57], [7.279, 3.692, 21.271], [1.955, 7.045, 22.191], [3.593, 4.029, 19.354], [1.925, 5.254, 18.714], [6.98, 0.959, 14.816], [3.688, 1.008, 21.458], [1.962, 2.631, 21.873], [5.476, 4.524, 22.885], [4.303, 5.97, 16.218], [0.205, 0.213, 23.415], [5.456, 7.044, 22.186], [3.716, 6.696, 24.129], [5.294, 2.921, 19.679], [0.212, 9.133, 24.716], [3.606, 0.544, 17.773], [7.218, 9.365, 17.97], [7.205, 9.136, 24.716], [0.256, 5.978, 20.417], [1.975, 4.521, 22.886], [0.216, 6.693, 24.135], [3.526, 3.249, 17.52], [7.231, 5.508, 22.388], [0.554, 3.248, 17.545], [5.564, 9.878, 19.416], [0.154, 8.11, 13.68], [5.465, 9.616, 22.856], [5.575, 5.739, 14.61], [9.301, 2.425, 19.74], [0.156, 4.104, 19.281], [8.876, 7.007, 19.744], [5.598, 2.652, 21.765], [1.962, 7.947, 23.996], [2.827, 8.458, 15.255], [3.746, 5.902, 20.366], [0.246, 3.603, 21.399], [8.969, 7.04, 22.19], [8.96, 9.611, 22.87], [2.017, 7.143, 19.83], [3.367, 2.602, 12.661], [6.482, 9.307, 14.375], [10.139, 7.925, 16.067], [1.535, 0.243, 19.222], [8.124, 3.023, 16.401], [4.175, 0.743, 11.662], [5.035, 1.44, 16.112], [2.987, 9.19, 12.656], [7.439, 3.211, 18.614], [2.074, 4.71, 16.123], [0.054, 5.673, 15.519], [5.464, 7.426, 18.38], [2.483, 7.014, 12.698], [2.066, 2.725, 19.724], [4.344, 0.035, 14.402], [5.347, 4.252, 13.292], [10.012, 1.895, 14.724], [0.572, 0.5, 16.587], [8.937, 4.259, 14.732], [6.893, 0.939, 17.497]]}, "structure_after_r2SCAN": {"cell_angstrom": [10.5, 10.5, 30.0], "elements": "Si O Si O O O O Si Si Si O Si Si O O O O O Si O O O Si Si O O Si O O Si Si O Si O O O O O Si O O Si O O O O O Si Si O O O O Si Si O O O O O O Si Si O O O O Si O Si O O O Hf Hf O Hf Hf O Hf Hf O O O O O O O O O Hf Hf Hf O O O O O O O Hf Hf Hf Hf O O O O Hf O O O Hf O O Hf O O O O O Hf O O O O O Hf O O O O Hf O Hf Hf Hf Hf O O O O O Hf O Sm Nd O O Nd Nd O Nd Nd O O Nd O O O O O Sm O", "tags": "11111001000011011001110101010110000100111000010100101100000111001011101122211121121121111122211112121112121211111212221211212212111211111211122111111111111111111111", "positions_angstrom": [[6.496, 6.692, 9.95], [0.046, 10.394, 12.186], [0.916, 1.257, 15.13], [1.538, 0.128, 14.189], [7.485, 0.215, 10.312], [4.228, 0.771, 6.23], [3.615, 0.023, 8.585], [0.723, 6.696, 10.191], [8.544, 1.323, 6.346], [1.654, 8.799, 6.851], [7.317, 7.693, 6.328], [6.32, 3.353, 6.382], [0.2, 3.894, 10.44], [6.913, 3.136, 10.487], [10.498, 6.438, 8.772], [7.122, 5.698, 11.054], [0.585, 5.336, 11.17], [3.289, 8.769, 6.681], [4.272, 9.977, 7.2], [6.984, 8.18, 10.306], [0.27, 2.499, 11.32], [8.982, 5.1, 18.576], [1.027, 1.058, 6.062], [5.681, 3.024, 9.411], [3.034, 5.487, 8.247], [4.742, 1.893, 9.982], [7.544, 6.204, 6.97], [0.043, 7.925, 11.042], [8.376, 9.32, 8.211], [3.728, 4.032, 12.654], [7.895, 4.248, 11.134], [3.107, 3.1, 7.356], [0.102, 6.146, 7.192], [7.594, 2.522, 5.798], [7.888, 10.376, 5.93], [9.159, 4.137, 10.06], [9.104, 5.886, 6.663], [1.35, 9.315, 8.392], [0.365, 0.919, 10.999], [9.984, 0.328, 9.804], [2.331, 6.908, 10.221], [2.081, 4.222, 7.892], [1.308, 1.248, 7.667], [0.946, 4.78, 6.884], [2.177, 1.953, 5.284], [4.83, 7.382, 13.488], [8.712, 1.345, 7.991], [7.168, 9.43, 11.251], [7.343, 9.203, 6.931], [6.665, 4.953, 6.39], [3.49, 4.994, 11.309], [1.139, 9.95, 5.803], [5.927, 9.805, 12.16], [3.829, 5.604, 9.728], [8.544, 0.18, 9.115], [5.803, 9.532, 7.322], [6.145, 2.661, 7.861], [0.892, 7.412, 6.542], [7.179, 6.339, 8.549], [8.427, 4.12, 12.642], [1.269, 3.703, 9.228], [10.032, 8.845, 12.312], [2.012, 0.276, 8.779], [4.918, 3.121, 5.546], [7.178, 6.349, 14.783], [10.025, 1.533, 5.702], [1.878, 0.686, 10.349], [2.83, 9.66, 14.096], [4.984, 4.47, 9.349], [3.613, 2.255, 6.056], [4.873, 6.856, 9.937], [8.375, 9.021, 12.326], [1.993, 9.684, 22.684], [8.999, 8.012, 23.814], [0.26, 5.576, 22.206], [9.004, 10.578, 18.377], [8.948, 2.678, 21.645], [8.234, 1.273, 15.598], [9.009, 4.586, 22.711], [3.757, 10.428, 19.532], [5.659, 7.813, 19.998], [7.25, 6.767, 23.942], [7.565, 8.59, 19.682], [0.182, 1.076, 21.373], [5.498, 1.62, 23.388], [0.18, 8.434, 19.763], [7.114, 6.218, 20.259], [5.67, 9.039, 16.379], [2.919, 4.976, 13.771], [7.262, 1.298, 21.438], [3.74, 0.285, 23.221], [7.242, 0.284, 23.233], [5.497, 8.021, 23.808], [2.303, 7.952, 17.801], [3.744, 3.634, 21.297], [8.391, 9.704, 15.762], [3.508, 8.594, 20.182], [3.752, 9.207, 24.524], [8.812, 7.82, 17.634], [9.0, 1.616, 23.404], [10.346, 10.367, 19.712], [1.957, 1.77, 17.617], [4.058, 7.855, 16.777], [3.76, 5.579, 22.204], [2.153, 2.275, 15.505], [1.999, 1.62, 23.386], [7.314, 3.744, 21.105], [1.988, 7.114, 22.007], [3.644, 4.128, 19.151], [1.974, 5.335, 18.5], [6.744, 0.968, 14.456], [3.767, 1.065, 21.266], [2.003, 2.706, 21.688], [5.51, 4.593, 22.701], [4.145, 6.037, 16.001], [0.239, 0.282, 23.231], [5.49, 7.113, 22.002], [3.75, 6.765, 23.945], [5.368, 3.034, 19.481], [0.245, 9.202, 24.533], [3.683, 0.611, 17.608], [7.395, 9.506, 17.769], [7.239, 9.205, 24.533], [0.258, 6.009, 20.212], [2.009, 4.59, 22.703], [0.25, 6.762, 23.951], [3.591, 3.322, 17.32], [7.265, 5.577, 22.204], [0.588, 3.3, 17.358], [5.569, 9.776, 19.126], [0.05, 8.135, 13.639], [5.499, 9.685, 22.672], [5.358, 5.798, 14.387], [9.337, 2.558, 19.574], [0.154, 4.165, 19.081], [8.899, 7.034, 19.473], [5.627, 2.722, 21.584], [1.996, 8.016, 23.813], [2.65, 8.41, 15.131], [3.723, 5.963, 20.228], [0.287, 3.673, 21.233], [9.003, 7.109, 22.006], [8.993, 9.68, 22.687], [2.008, 7.202, 19.64], [3.273, 2.523, 12.605], [6.503, 9.088, 14.262], [10.526, 8.278, 15.98], [1.646, 0.31, 19.12], [7.845, 3.278, 16.1], [4.081, 0.674, 11.635], [4.9, 1.517, 15.87], [2.837, 9.232, 12.535], [7.467, 3.175, 18.429], [2.029, 4.733, 15.986], [0.148, 5.968, 15.566], [5.144, 7.103, 18.279], [2.571, 6.994, 12.57], [2.109, 2.83, 19.538], [4.213, -0.036, 14.354], [5.255, 4.163, 13.254], [10.004, 1.885, 14.684], [0.714, 0.484, 16.573], [8.814, 4.818, 14.709], [6.891, 1.072, 17.216]]}, "notes_on_the_results": {"known_limit": "Where our DFT code holds a lanthanide's 4f shell in the core, it uses pslibrary's PAW files with an added f projector. That projector was set by agreement with VASP, so a repeat in VASP isn't wholly independent. "}, "run_times": ["melt and quench of 2 cells with the learned potential PET-MAD, 64 runs (164 atoms): 2,916 to 4,838 s each on 4 vCPUs (AMD EPYC, Intel Xeon).", "r²SCAN relaxation in our DFT code, 128 runs (164 atoms): 154 to 1,115 s each on 16 vCPUs (AMD EPYC, Intel Xeon).", "HSE06 single point in our DFT code, 4 runs (164 atoms): 474 to 1,267 s each on 16 vCPUs (AMD EPYC, Intel Xeon)."]}